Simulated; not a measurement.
{"material": "amorphous Nb₂O₅", "defect": "interstitial Cl", "method": "These results are calculated by density functional theory, in the hybrid HSE06 unless a key names another functional. The film is modelled by 6 periodic cells, with no surface, which were chosen from 8 for a low energy and a wide gap. First the learned potential PET-MAD-S 1.6 quenched them from the melt at about 60 K/ps, with springs to keep hot anions from pairing. r²SCAN then aged each by keeping whichever of over 100 local disturbances lowered it, and r²SCAN+rVV10 relaxed it to zero stress. Plain r²SCAN then relaxed its atoms once more. Each site is a random hollow of a cell. The film only relaxes about the defect, and isn't melted or annealed with it, so an impurity that was there during growth may be bonded otherwise. The search can move the defect by a bond or more, and to another place at each charge. Our plane-wave PAW DFT code relaxed each charge at fixed volume and spin, first in r²SCAN (500 eV) from distorted starts and from the neighbouring charges' structures, and then in HSE06 (450 eV) from the best of those, at Γ. Spin–orbit coupling and zero-point motion are left out. Charged cells have Kumagai and Oba's correction, and vertical levels that of Gake et al., both in our own code, with the film's dielectric constants from perturbation theory in r²SCAN, at Γ in one to three of its cells.", "known_error": "In our tests, mostly on vacancies, H and main-group guests in oxides and nitrides, a site's thermodynamic level in HSE06 moved by 0.05 eV in VASP at the same structures (root mean square), by 0.2 in a cell four times as large, and by 0.2 with 60% more starts, which moved a mean of six sites by 0.1. Most hardly moved, and a few by 1 eV or more. Those starts moved HSE06's vertical levels by 0.4 eV, and formation energies in both HSE06 and r²SCAN by 0.2, apart from two sites in Si₃N₄. Where we compared them, HSE06's gaps of such cells lay from about 1.5 eV under measured ones (SiO₂ and AlN) to about 1 over (Nb₂O₅), so whether a level near an edge is in a real film's gap isn't settled.", "check_against_measurements": "In HSE06, eleven vertical levels in amorphous oxides were 0.9 eV from measured absorption, photoemission and detrapping energies (root mean square), which misses our bar of 0.6, though an absorption also has the attraction that these leave out. The error in a change was 1.2 eV, against 2.1 for predicting none. HSE06's thermodynamic levels in two silicate glasses failed against redox potentials in melts: under 80% of pairs were in order, and changes were worse than predicting none. A melt compensates each charge and these cells don't, and the errors follow the defect's charge, by about 1 eV for each unit.", "warnings": ["Some of these results are doubtful; see the notes after them."], "definitions": "A level is the Fermi level at which two relaxed charges are equal in energy, whatever barrier lies between them. A vertical level keeps the atoms of its first charge, and has no attraction between electron and hole. Each method's edges are its own highest filled and lowest empty levels of the same cell with nothing added. They can be tail states, and they and the film's own traps can lie on the miscoordinated atoms that a fast quench leaves. U is the level at which a charge gains an electron less that at which it loses one. It is given only at sites where every carrier is on or beside the defect, so its mean needn't be the difference of the mean levels. A carrier counts as spread if under about half of it lies in a sphere of 15 atoms' volume. So small a cell can't hold a shallow, hydrogen-like state. A state with no unpaired electron is spin-restricted. Each method has its own state of each charge, which is the lowest that it found, except that one with a spread carrier has to be 0.7 eV lower to count, and one with a carrier trapped elsewhere 0.5 eV. Charges that weren't tried can be lower, as the film itself can trap further carriers. A bond is any contact within 0.45 Å of the covalent radii's sum that no third atom bridges at over 80°. Formation energies have the Fermi level at the method's own valence edge, and exchange atoms with Cl₂ molecules. They leave out what the glass itself gained, where undoing the defect shows a gain. An atom's spin or share is that in its Voronoi cell.", "charges_tried": ["+1", "0", "−1"], "site": "1 of 6", "place_angstrom": [9.72, 10.69, 5.09], "the_host_cells_atoms_by_number_of_bonds_in_r2scan": {"Nb": {"5": 5, "6": 20, "7": 5}, "O": {"2": 46, "3": 28, "4": 1}}, "structure_before_relaxing_made_from_the_r2scan_host": {"lattice_angstrom": [[11.512, -0.015, 0.574], [-0.01, 10.748, 0.64], [0.573, 0.649, 11.351]], "positions_angstrom": {"Nb1": [6.66, 9.51, 2.52], "Nb2": [5.42, 9.87, 7.7], "Nb3": [1.35, 2.4, 8.86], "Nb4": [9.35, 10.82, 0.12], "Nb5": [4.85, 7.41, 5.69], "Nb6": [8.28, 1.23, 5.79], "Nb7": [1.37, 9.52, 9.82], "Nb8": [2.93, 7.28, 12.13], "Nb9": [1.31, 6.14, 6.34], "Nb10": [6.07, 6.37, 10.17], "Nb11": [9.18, 4.32, 4.48], "Nb12": [0.21, 3.39, 5.44], "Nb13": [8.45, 7.42, 4.72], "Nb14": [11.64, 7.8, 3.93], "Nb15": [4.45, 2.54, 7.27], "Nb16": [4.84, 9.69, 11.32], "Nb17": [7.38, 2.85, 9.11], "Nb18": [4.88, 6.33, 2.7], "Nb19": [8.22, 8.67, 9.58], "Nb20": [0.41, 5.66, 10.1], "Nb21": [8.89, 1.68, 2.22], "Nb22": [4.58, 11.41, 5.07], "Nb23": [0.83, 11.32, 3.8], "Nb24": [3.16, 1.67, 0.41], "Nb25": [9.33, 5.88, 8.01], "Nb26": [3.36, 6.82, 8.75], "Nb27": [10.09, 7.29, 0.98], "Nb28": [10.92, 9.35, 7.28], "Nb29": [5.66, 3.29, 1.01], "Nb30": [5.6, 3.68, 4.57], "O31": [0.55, 2.57, 7.08], "O32": [9.12, 7.92, 11.44], "O33": [4.17, 7.73, 4.01], "O34": [11.04, 6.0, 12.29], "O35": [8.21, 5.82, 3.73], "O36": [5.47, 10.42, 3.51], "O37": [7.19, 9.56, 8.24], "O38": [9.99, 12.15, 1.37], "O39": [10.49, 0.82, -1.7], "O40": [3.96, 7.71, 1.37], "O41": [9.75, 2.8, 5.75], "O42": [4.13, 2.53, 5.24], "O43": [11.93, 7.79, 10.79], "O44": [4.77, 5.55, 8.98], "O45": [2.79, 2.76, 10.28], "O46": [1.93, 0.61, 9.08], "O47": [2.37, 6.08, 10.71], "O48": [7.7, 6.59, 9.14], "O49": [9.35, 10.58, 6.9], "O50": [2.84, 3.19, 7.82], "O51": [5.41, 2.15, 3.33], "O52": [1.75, 4.51, 5.46], "O53": [2.94, 11.13, 4.53], "O54": [3.98, 11.17, 11.95], "O55": [4.82, 10.13, 9.47], "O56": [0.87, 9.41, 3.04], "O57": [3.27, 6.6, 6.67], "O58": [9.48, 3.37, 2.92], "O59": [10.19, 8.12, 5.31], "O60": [9.85, 7.58, 2.89], "O61": [4.17, 11.39, 7.31], "O62": [8.54, 4.27, 8.42], "O63": [0.89, 2.18, 4.26], "O64": [4.3, 7.54, 10.4], "O65": [8.35, 1.92, 10.3], "O66": [7.4, 3.32, 4.95], "O67": [10.93, 4.8, 4.67], "O68": [11.14, 9.9, 11.85], "O69": [8.16, 10.55, 1.92], "O70": [0.44, 10.28, 5.51], "O71": [10.45, 5.92, 9.6], "O72": [6.74, 7.34, 5.71], "O73": [7.89, 1.93, 7.56], "O74": [4.99, 5.6, 4.65], "O75": [9.43, 8.01, 8.16], "O76": [6.58, 8.27, 10.51], "O77": [-0.81, 0.88, 2.57], "O78": [0.7, 6.99, 1.65], "O79": [1.66, 5.92, 8.36], "O80": [6.46, 0.56, 5.78], "O81": [6.72, 4.38, 10.44], "O82": [8.93, 10.21, 10.26], "O83": [5.55, 2.26, 8.82], "O84": [5.95, 6.1, 12.02], "O85": [4.77, 9.42, 5.85], "O86": [6.32, 7.53, 2.49], "O87": [0.52, 3.81, 9.87], "O88": [3.72, 3.36, 1.14], "O89": [3.06, 5.69, 2.24], "O90": [11.55, 9.89, 8.91], "O91": [4.96, 7.95, 7.81], "O92": [5.75, 4.5, 2.75], "O93": [1.84, 1.26, 1.68], "O94": [11.93, 7.75, 7.34], "O95": [2.58, 9.11, 11.28], "O96": [8.25, 1.01, 3.88], "O97": [8.87, 5.9, 6.17], "O98": [5.19, 1.59, 0.39], "O99": [5.5, 3.93, 6.63], "O100": [2.48, 8.59, 8.67], "O101": [11.13, 5.18, 7.26], "O102": [6.44, 10.24, 12.13], "O103": [7.82, 9.0, 4.05], "O104": [1.27, 6.96, 4.52], "O105": [7.43, 2.61, 1.48], "Cl106": [9.72, 10.69, 5.09]}}, "gap_in_hse06_ev": 4.23, "gap_in_r2scan_ev": 3.12, "levels": [{"charges": "+1/0", "above_valence_edge_in_hse06_ev": 2.73, "below_conduction_edge_in_hse06_ev": 1.5, "above_valence_edge_in_r2scan_ev": 1.69}, {"charges": "0/−1", "above_valence_edge_in_hse06_ev": 1.22, "below_conduction_edge_in_hse06_ev": 3.01, "above_valence_edge_in_r2scan_ev": 0.49}, {"charges": "+1/−1", "above_valence_edge_in_hse06_ev": 1.98, "below_conduction_edge_in_hse06_ev": 2.26, "above_valence_edge_in_r2scan_ev": 1.09}], "vertical_levels": [{"from_charge": "0", "to_charge": "+1", "above_valence_edge_in_hse06_ev": -0.17, "below_conduction_edge_in_hse06_ev": 4.4, "notes_on_hse06": ["Here it lies within the valence band."]}, {"from_charge": "0", "to_charge": "−1", "above_valence_edge_in_hse06_ev": 3.2, "below_conduction_edge_in_hse06_ev": 1.03}, {"from_charge": "−1", "to_charge": "0", "above_valence_edge_in_hse06_ev": -0.02, "below_conduction_edge_in_hse06_ev": 4.25, "notes_on_hse06": ["Here it lies within the valence band."]}], "u_by_charge_in_hse06_ev": {"0": -1.5}, "gained_by_the_glass_itself_in_hse06_ev": 0.25, "gained_by_the_glass_itself_in_r2scan_ev": 0.34, "states_in_hse06": [{"charge": "+1", "unpaired_electrons": 0, "carriers": "on or beside the defect", "lowest_of_the_charges_tried_at_fermi_levels": "below 1.98 eV", "formation_energy_in_hse06_ev": -1.05, "formation_energy_in_r2scan_ev": -0.46, "correction_included_in_hse06_ev": 0.19, "bonds_of_the_added_Cl": "O at 1.64, Nb at 2.82 Å", "new_bonds_between_anions": ["O77–Cl106 at 1.64 Å"], "other_minima": [{"uncorrected_energy_over_this_in_hse06_ev": 0.17, "unpaired_electrons": 0}], "unpaired_electrons_tried_in_either_method": [0, 2], "starts": {"HSE06": 2, "r²SCAN": 22}, "largest_force_ev_per_angstrom": 0.033, "relaxed_positions_of_atoms_that_moved_over_0.15_angstrom": {"Nb1": [6.8, 9.28, 2.36], "Nb3": [1.09, 2.43, 8.97], "Nb4": [8.99, 10.7, 0.3], "Nb6": [8.42, 1.3, 6.09], "Nb10": [6.01, 6.47, 9.99], "Nb15": [4.29, 2.47, 7.1], "Nb16": [4.85, 9.56, 11.23], "Nb17": [7.12, 2.89, 9.3], "Nb18": [4.72, 6.35, 2.78], "Nb20": [0.28, 5.78, 10.16], "Nb21": [8.05, 1.76, 2.51], "Nb22": [5.12, 11.27, 4.99], "Nb23": [1.55, 11.2, 4.07], "Nb24": [3.25, 1.56, 0.28], "Nb25": [9.21, 5.78, 8.03], "Nb26": [3.22, 6.89, 8.73], "Nb27": [9.91, 7.49, 0.95], "Nb29": [5.57, 3.57, 0.82], "O31": [0.28, 2.56, 7.26], "O32": [9.13, 7.81, 11.11], "O34": [10.9, 6.14, 12.3], "O36": [5.57, 10.29, 3.44], "O38": [7.54, 11.15, 1.89], "O39": [10.36, 0.93, -1.1], "O42": [4.36, 2.37, 4.92], "O46": [1.78, 0.66, 9.21], "O48": [7.63, 6.7, 8.89], "O49": [9.47, 10.66, 7.13], "O50": [2.7, 2.91, 7.83], "O51": [6.17, 1.95, 3.4], "O52": [1.77, 4.36, 5.58], "O53": [3.2, 10.96, 4.71], "O54": [4.13, 11.15, 11.89], "O56": [1.06, 9.41, 3.29], "O58": [9.22, 3.25, 3.0], "O60": [9.93, 7.46, 2.97], "O62": [8.37, 4.23, 8.38], "O66": [7.42, 3.45, 5.12], "O67": [10.98, 4.53, 4.66], "O69": [8.55, 9.04, 1.44], "O73": [7.77, 1.9, 7.7], "O77": [-1.7, 1.06, 0.95], "O81": [6.78, 4.64, 10.26], "O83": [5.43, 2.27, 8.55], "O84": [5.81, 6.12, 11.88], "O85": [4.99, 9.36, 5.8], "O87": [0.54, 3.93, 10.01], "O88": [3.88, 2.99, 1.43], "O92": [5.51, 4.49, 2.77], "O93": [2.08, 1.12, 1.78], "O96": [8.49, 1.0, 4.11], "O98": [5.2, 1.97, -0.33], "O99": [5.2, 3.99, 6.49], "O104": [1.13, 6.75, 4.47], "O105": [7.27, 3.12, 1.35], "Cl106": [10.84, 10.8, 2.96]}}, {"charge": "0", "unpaired_electrons": 1, "carriers": "on or beside the defect", "formation_energy_in_hse06_ev": 1.68, "formation_energy_in_r2scan_ev": 1.23, "bonds_of_the_added_Cl": "Nb at 2.71, Nb at 2.72 Å", "atoms_with_most_spin": [{"atom": "O96", "spin": 0.56, "from_the_added_atom_angstrom": 2.3, "bonds": "Nb at 1.97, Nb at 2.10 Å"}, {"atom": "Cl106", "spin": 0.38}], "unpaired_electrons_tried_in_either_method": [1], "starts": {"HSE06": 1, "r²SCAN": 24}, "largest_force_ev_per_angstrom": 0.018, "relaxed_positions_of_atoms_that_moved_over_0.15_angstrom": {"Nb1": [6.77, 9.38, 2.39], "Nb3": [1.04, 2.39, 8.92], "Nb4": [9.07, 10.71, 0.38], "Nb6": [8.4, 1.34, 6.05], "Nb7": [1.34, 9.64, 9.93], "Nb10": [6.02, 6.46, 10.01], "Nb15": [4.3, 2.49, 7.12], "Nb16": [4.87, 9.56, 11.23], "Nb17": [7.13, 2.86, 9.32], "Nb20": [0.3, 5.78, 10.16], "Nb21": [8.51, 1.89, 2.15], "Nb22": [5.06, 11.36, 5.01], "Nb23": [1.46, 11.17, 4.03], "Nb24": [3.17, 1.54, 0.3], "Nb25": [9.22, 5.77, 8.06], "Nb26": [3.24, 6.9, 8.72], "Nb27": [9.92, 7.52, 0.94], "Nb29": [5.54, 3.52, 0.85], "O31": [0.33, 2.57, 7.16], "O32": [9.14, 7.79, 11.13], "O34": [10.93, 6.14, 12.29], "O36": [5.54, 10.3, 3.44], "O38": [7.62, 11.1, 1.95], "O39": [10.42, 0.82, -1.38], "O42": [4.24, 2.44, 5.01], "O45": [2.68, 2.76, 10.38], "O48": [7.63, 6.67, 8.91], "O49": [9.48, 10.68, 7.02], "O50": [2.72, 2.95, 7.81], "O51": [5.97, 2.0, 3.45], "O53": [3.16, 11.03, 4.59], "O56": [1.06, 9.38, 3.22], "O58": [9.3, 3.44, 2.98], "O61": [4.25, 11.35, 7.19], "O66": [7.41, 3.41, 5.1], "O67": [10.97, 4.61, 4.68], "O68": [11.31, 9.99, 11.82], "O69": [8.6, 9.05, 1.4], "O70": [0.6, 10.25, 5.62], "O74": [5.13, 5.66, 4.69], "O77": [-1.79, 1.53, 0.26], "O81": [6.77, 4.61, 10.28], "O83": [5.48, 2.23, 8.57], "O84": [5.81, 6.09, 11.89], "O85": [4.97, 9.36, 5.8], "O88": [3.82, 3.0, 1.42], "O92": [5.52, 4.47, 2.76], "O93": [1.88, 1.1, 1.69], "O96": [8.38, 1.12, 3.96], "O98": [5.18, 1.95, -0.28], "O99": [5.26, 3.98, 6.53], "O104": [1.15, 6.8, 4.49], "O105": [7.28, 3.05, 1.31], "Cl106": [10.35, 11.01, 3.91]}}, {"charge": "−1", "unpaired_electrons": 0, "lowest_of_the_charges_tried_at_fermi_levels": "above 1.98 eV", "formation_energy_in_hse06_ev": 2.9, "formation_energy_in_r2scan_ev": 1.72, "correction_included_in_hse06_ev": -0.12, "bonds_of_the_added_Cl": "Nb at 2.54, Nb at 2.57 Å", "unpaired_electrons_tried_in_either_method": [0, 2], "starts": {"HSE06": 1, "r²SCAN": 16}, "largest_force_ev_per_angstrom": 0.03, "relaxed_positions_of_atoms_that_moved_over_0.15_angstrom": {"Nb1": [6.78, 9.34, 2.37], "Nb3": [1.07, 2.42, 8.92], "Nb4": [9.09, 10.81, 0.46], "Nb6": [8.44, 1.3, 6.01], "Nb7": [1.31, 9.65, 9.89], "Nb10": [6.01, 6.46, 9.97], "Nb12": [0.28, 3.23, 5.38], "Nb14": [11.69, 8.02, 3.98], "Nb15": [4.33, 2.5, 7.1], "Nb16": [4.86, 9.54, 11.19], "Nb17": [7.18, 2.86, 9.27], "Nb18": [4.75, 6.37, 2.76], "Nb20": [0.3, 5.8, 10.18], "Nb21": [8.26, 1.84, 2.34], "Nb22": [5.13, 11.34, 4.97], "Nb23": [1.57, 11.0, 3.95], "Nb24": [3.22, 1.54, 0.25], "Nb25": [9.23, 5.79, 8.07], "Nb26": [3.22, 6.9, 8.7], "Nb27": [9.94, 7.56, 0.99], "Nb29": [5.54, 3.53, 0.81], "O31": [0.35, 2.54, 7.18], "O32": [9.14, 7.8, 11.21], "O34": [10.97, 6.16, 12.33], "O36": [5.52, 10.27, 3.44], "O38": [7.46, 11.13, 1.94], "O39": [10.42, 0.89, -1.26], "O42": [4.35, 2.44, 4.96], "O47": [2.29, 6.21, 10.7], "O48": [7.63, 6.66, 8.9], "O49": [9.52, 10.67, 7.03], "O50": [2.74, 2.94, 7.79], "O51": [6.12, 1.97, 3.41], "O52": [1.77, 4.36, 5.51], "O53": [3.24, 11.09, 4.65], "O54": [4.15, 11.15, 11.84], "O56": [1.68, 9.17, 3.35], "O58": [9.24, 3.42, 2.97], "O60": [9.96, 7.52, 3.01], "O61": [4.31, 11.37, 7.18], "O63": [0.86, 1.9, 4.26], "O66": [7.44, 3.46, 5.11], "O67": [11.02, 4.51, 4.65], "O68": [11.29, 10.0, 11.81], "O69": [8.61, 9.11, 1.46], "O70": [0.63, 10.12, 5.57], "O74": [5.14, 5.66, 4.68], "O77": [-1.87, 1.4, 0.55], "O78": [0.75, 7.24, 1.68], "O80": [6.6, 0.49, 5.66], "O81": [6.74, 4.6, 10.23], "O83": [5.47, 2.26, 8.56], "O84": [5.8, 6.1, 11.86], "O85": [4.98, 9.36, 5.79], "O86": [6.25, 7.4, 2.44], "O87": [0.55, 3.95, 9.96], "O88": [3.83, 2.99, 1.4], "O92": [5.49, 4.48, 2.74], "O93": [1.97, 1.06, 1.68], "O96": [8.53, 1.14, 4.03], "O98": [5.2, 1.94, -0.3], "O99": [5.27, 4.01, 6.5], "O102": [6.42, 10.09, 12.08], "O104": [0.96, 6.8, 4.51], "O105": [7.25, 3.12, 1.31], "Cl106": [10.78, 10.35, 3.58]}}], "notes_on_the_results": {"warnings": ["A later check found that this learned potential's quench tends to leave Nb₂O₅ too open. We haven't tested how that affects the defects."]}}